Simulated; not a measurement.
{"formula": "Ca2NiSn8", "space_group": "P4/mmm", "property": "Mössbauer parameters", "of": {"nucleus": "119Sn"}, "method": {"name": "r²SCAN", "program": "dft", "known_error": "In our tests its isomer shifts missed 27 measured ones by 0.12 mm/s on average, and its splittings were typically a quarter off, and too large for tin(II)."}, "notes": ["The parameters are for atoms at rest. Velocities are for the γ ray of 23.87 keV. The splitting has the sign of eQVzz, for the excited level's tabulated quadrupole moment Q of −132 mb (Stone, IAEA, INDC(NDS)-0833, 2021). A site's number counts its element's sites in the structure's order.", "The isomer shift is against CaSnO₃ or SnO₂, from the density at the nucleus by a straight line that is fitted to the measured shifts of 27 sites. How well it ranks similar crystals hasn't been tested.", "Spin–orbit coupling is left out, which can move the gradients at and beside Sn. In our tests it moved some heavy elements' by next to nothing, and Bi's in Bi₂Se₃ by over half.", "The remaining notes are on the crystal's structure and ground state.", "r²SCAN puts grey tin, the reference for Sn, about 0.1 eV per atom too far below white tin, the metal (against the real difference in Mehl et al., arXiv:2010.07168). So a metal's formation energy can be about 0.1 eV too high for each Sn atom, as our fit to measured intermetallics also finds, with a wide scatter. That changes its energy above the hull only where elemental Sn is a competing phase."], "values": {"sites": {"Sn1": {"isomer_shift_mm_per_s": 2.53, "quadrupole_splitting_mm_per_s": -1.01, "Vzz_1e21_V_per_m2": 12.2, "asymmetry": 0.1, "Vzz_axis": "at right angles to c"}, "Sn2": {"isomer_shift_mm_per_s": 2.65, "quadrupole_splitting_mm_per_s": -1.32, "Vzz_1e21_V_per_m2": 15.9, "asymmetry": 0, "Vzz_axis": "along c"}, "Sn3": {"isomer_shift_mm_per_s": 2.41, "quadrupole_splitting_mm_per_s": -1.0, "Vzz_1e21_V_per_m2": 12.1, "asymmetry": 0.08, "Vzz_axis": "at right angles to c"}}, "mean_isomer_shift_mm_per_s": 2.5}, "structure": {"cell": {"a": 4.667, "c": 12.548}, "sites": [["Ca", "2g", 0, 0, 0.3085], ["Ni", "1a", 0, 0, 0], ["Sn", "2e", 0, 0.5, 0.5], ["Sn", "2h", 0.5, 0.5, 0.309], ["Sn", "4i", 0, 0.5, 0.1188]], "relaxed_in": "r²SCAN", "starting_structure": "a calculated one from the Alexandria database"}, "ground_state": {"method": "r²SCAN", "program": "dft", "energy_above_hull_meV_per_atom": 97, "magnetic_order": "none"}, "notes_on_the_results": {"notes": ["By Löwdin's projections, Sn1's valence shell holds 1.56 s and 2.57 p electrons, of which the p orbital along the axis of Vzz holds 0.74 electrons, and the two across it 0.92 each on average; Sn2's valence shell holds 1.59 s and 2.54 p electrons, of which the p orbital along the axis of Vzz holds 0.70 electrons, and the two across it 0.92 each on average; Sn3's valence shell holds 1.55 s and 2.60 p electrons, of which the p orbital along the axis of Vzz holds 0.77 electrons, and the two across it 0.92 each on average. These counts move charge from anions to cations, so they compare only between sites with like neighbours, and to about 0.03 electron. In our tests such counts followed large changes of a gradient, but not always those of about 10%. In a few test crystals an s electron was worth about +3.6 mm/s of shift, and a p electron −0.4."]}, "run_times": {"this_property": ["r²SCAN single point with electric field gradients (11 atoms, 726 k-points): 13 s on 16 vCPUs (AMD EPYC).", "r²SCAN single point with electric field gradients (11 atoms, 324 k-points): 23 s on 4 vCPUs (AMD EPYC).", "r²SCAN single point (11 atoms, 324 k-points): 34 s on 4 vCPUs (AMD EPYC).", "Together these used 7.3 vCPU-minutes."]}}